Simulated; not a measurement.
{"formula": "Cu2MgSiS4", "space_group": "Pmn2_1", "property": "the band gap in the modified Becke–Johnson potential, a semilocal stand-in for a hybrid", "method": {"name": "the mBJ potential, starting from the crystal as relaxed in r²SCAN", "program": "VASP 6.6.1", "run_in": "mBJ", "in_general": "Tran and Blaha's potential (2009) is made for gaps. It is self-consistent on the ground state's structure and magnetic order, without spin–orbit coupling. In our tests against measured gaps, it erred by 0.2 eV without bias for 29 common s–p semiconductors, where r²SCAN was 0.55 too low. mBJ averaged 0.7 too low for wide-gap insulators, 0.4 for empty d shells and 1.3 for copper(I). Open d shells can be far off. VASP gives the potential and its levels, and our own scripts find the band edges.", "caveats": ["The authors of mBJ fitted its two parameters to the measured band gaps of 23 solids, and this crystal may have been among them."]}, "values": {"band_gap_in_mBJ_in_eV": 2.58, "excess_of_the_least_direct_gap_over_the_band_gap_in_mBJ_in_eV": 0.05}, "structure": {"cell": {"a": 7.543, "b": 6.406, "c": 6.17}, "sites": [["Cu", "4b", 0.2479, 0.1766, 0], ["Mg", "2a", 0, 0.3439, 0.4897], ["Si", "2a", 0, 0.678, 0.9919], ["S", "2a", 0, 0.3587, 0.889], ["S", "2a", 0, 0.6953, 0.3389], ["S", "4b", 0.2284, 0.8379, 0.8691]], "relaxed_in": "r²SCAN", "starting_structure": "a measured one from the Crystallography Open Database"}, "notes_on_the_results": {"notes": ["Band gap in mBJ, by VASP, on the structure that r²SCAN gave: 2.58 eV, indirect, from Γ to a point near k = (0, 0, 0.33). The least direct gap is 2.63 eV, at Γ. Here k is in the reciprocal axes of the conventional cell.", "The potential's strength c, which follows from the cell's mean of |∇ρ|/ρ, is 1.26. Becke and Johnson's own potential has c = 1.", "Band gap in r²SCAN itself, by our DFT code in the ground state: 2.22 eV, direct, at Γ."]}, "run_times": {"this_calculation": ["VASP, mBJ ground state and band-edge search (16 atoms, 36 k-points): 7.2 min on 16 vCPUs (AMD EPYC)."]}}